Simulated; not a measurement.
{"formula": "Fe3(PO4)2(OH)2", "space_group": "P2_1/c", "property": "magnetocrystalline anisotropy and orbital moments", "method": {"name": "r²SCAN with spin–orbit coupling, by second variation with a local stand-in for r²SCAN's exchange–correlation kernel in the spins' response", "program": "dft", "known_error": "On insulators with first-row d³ or high-spin d⁵ ions in our tests, it missed the measured anisotropy by up to 0.35 meV per magnetic atom."}, "notes": ["Orbital moments are means over a site's atoms, within atomic spheres, in second variation, and positive where parallel to the atom's spin.", "The finest k-mesh has 384 points, with 195 empty bands and a smearing of 0.05 eV.", "The anisotropy is for 0 K, and includes the dipolar energy. We haven't tested the orbital moments against measurements.", "The remaining notes are on the crystal's structure and ground state.", "In our tests on oxides, the gap in r²SCAN with a U missed measured ones by 0.5 eV on average, and was about as often too wide as too narrow.", "r²SCAN+U can choose the wrong magnetic order, or give one to a crystal that really has none."], "caution": "Some of these results are doubtful; see the notes after them.", "structure": {"cell": {"a": 7.226, "b": 7.6, "c": 7.52, "beta": 119.88}, "sites": [["Fe", "2a", 0, 0, 0], ["Fe", "4e", 0.2675, 0.2312, 0.4907], ["H", "4e", 0.3943, 0.0633, 0.2966], ["P", "4e", 0.2467, 0.6091, 0.2417], ["O", "4e", 0.0518, 0.7258, 0.1053], ["O", "4e", 0.1804, 0.0185, 0.8606], ["O", "4e", 0.2641, 0.1348, 0.2377], ["O", "4e", 0.3179, 0.5008, 0.1145], ["O", "4e", 0.4301, 0.7264, 0.3885]], "relaxed_in": "r²SCAN+U (U = 2.5 eV on Fe)", "starting_structure": "a measured one from the Crystallography Open Database"}, "values": {"anisotropy_constant_MJ_per_m3": 0.26, "anisotropy_energy_meV_per_magnetic_atom": 0.098, "easy_axis": "[0.12 0 1]", "hard_axis": "[1 0 0.39]", "direction_is_clear_of_the_known_error": false, "orbital_moments_μB": {"spins along [0.12 0 1]": {"Fe1": 0.048, "Fe2": 0.021}, "spins along b": {"Fe1": 0.031, "Fe2": 0.018}}}, "ground_state": {"method": "r²SCAN+U", "program": "dft", "energy_above_hull_meV_per_atom": 0, "magnetic_order": "antiferromagnetic"}, "notes_on_the_results": {"notes": ["In the calculated order, spins are parallel out to 2.84 Å, and opposed in all of the Fe1–Fe2 pairs at 3.65 Å and in all of the Fe2–Fe2 pairs at 3.77 Å. An element's sites are numbered as they come in the structure. The real crystal's pattern can be another.", "Spin–orbit coupling is added to the collinear state by second variation. In r²SCAN the spin moments within atomic spheres are Fe1 ±3.65, Fe2 ±3.84, O1 ±0.09, O2 ±0.10, O4 ±0.09, O5 ±0.09 μB. This calculation leaves out the U, so its moments and gap differ from the ground state's. Without spin–orbit coupling, and on a rough k-mesh, the gap is about 0.5 eV.", "The easiest direction comes out as [0.12 0 1]. Spins along b cost 0.098 meV per magnetic atom more, and along [1 0 0.39], the hardest, 0.122. The barrier between the first two is K = 0.264 MJ/m³. In our tests on insulators semilocal functionals have missed by as much as this K, so which direction is easiest is in some doubt.", "In meV per magnetic atom, the energy along b less that along [0.12 0 1] is made of +0.200 from spin–orbit coupling in second variation and −0.102 from the dipolar fields of every atom's moment, an anion's too (without a sample's shape). Half the change in each element's spin–orbit energy is Fe +0.202, H +0.000, P +0.000, O −0.004. That splits what two elements cause together equally between them, and would add up to the first part if second order were exact."]}, "run_times": {"this_property": ["r²SCAN single point with force-theorem magnetic anisotropy, 3 runs (34 atoms, spin-polarised): from 77 s (36 k-points) to 6.1 min (48 k-points, 384-point k-mesh for the non-self-consistent bands) on 16 vCPUs (AMD EPYC), summing to 8.9 min.", "pymatgen, Ewald sums of magnetic dipoles: 1 s on 4 vCPUs (AMD EPYC).", "Together these used 2.4 vCPU-hours."]}}